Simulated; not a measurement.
{"title": "Selective deposition: the packing of a layer of Hhfac [hexafluoroacetylacetone (enol)] on amorphous Si₃N₄ with 4.3 NH₂ and 4.3 NH per nm²", "series": [{"series": "Selective deposition: a layer of Hhfac [hexafluoroacetylacetone (enol)] on each surface", "what_changes": "the surface"}, {"series": "Selective deposition: a layer of each inhibitor on amorphous Si₃N₄ with 4.3 NH₂ and 4.3 NH per nm²", "what_changes": "the inhibitor"}], "layer": "a layer of C₅HO₂F₆ from Hhfac, held by O–Si bonds, in place of some of the face's NH₂", "equation": "Hhfac + NH₂* → C₅HO₂F₆* + NH₃", "notation": "A star marks what is bound to the surface.", "method": {"slab": "The slab was cut from a glass that learned NEP potentials quenched from the melt, and that r²SCAN+rVV10 relaxed to zero stress. Its lower part is held, and the cut bonds there are capped with H. The learned PET-MAD-S 1.6 annealed both the glass and the slab's top, and r²SCAN+rVV10 then chose among several forms. For this record DFT relaxed all but the 39 held atoms of the slab's 105 (Si₃₁N₄₆H₂₈), in a periodic cell of 10.73 by 10.87 Å at 87° (1.16 nm²) that is 30 Å high.", "dft": "Plane-wave PAW DFT, with a cutoff of 570 eV (around which the plane waves fade out), the Γ point alone, Gaussian smearing of 0.01 eV and a dipole correction. Each gas is one molecule in a box, at the same cutoff. Structures were converged on r²SCAN+rVV10's own forces, nearly always to 0.04 eV/Å, and to 0.1 unless a doubt says otherwise, by our optimiser, in which a learned potential only chooses the next point. Each energy is then a single point with a search for lower electronic states, magnetic ones included. The values in HSE06-D3(BJ), optB88-vdW, rev-vdW-DF2 and ωB97M-V are such single points on r²SCAN+rVV10's structures, and not those methods' own minima or saddles.", "form": "Its form is the product of a first reaction on the clean face: condensation of its O–H with the face's N–H group. Our rule on r²SCAN+rVV10's rates picked it as the likeliest to last, of the forms that were calculated.", "search": "Molecules were added one at a time, from 261 starts in all, which the potential PET-MAD (PET-MAD-S 1.6, learned from r²SCAN without spin), with D3(BJ) added, relaxed and ranked. In that search each took the lowest site that was left, and the earlier ones kept theirs, though DFT may have preferred other sites at each coverage. The best were also annealed from 450 K with a second learned potential. At each listed coverage DFT took a few steps from the best few of each search, and relaxed the lowest. A lower packing may exist."}, "known_errors": ["This method's transition states missed our check against measurements: r²SCAN+rVV10 put 18 of 19, mostly of small molecules on silicon and metals, lower against the gas than experiments do, and was off by 0.38 eV on average (76% of their mean size, or 3.7 decades in a rate at 250 °C), and rev-vdW-DF2 by 0.30 eV (59%). A second check judged r²SCAN+rVV10's mean errors by pass marks that we fixed beforehand. Its measurements are mostly of small molecules, and its desorptions mostly of weakly bound ones, near 200 K. The 55 free-energy barriers to desorption from metals were 22% off, mostly too high, which passes, but is no better than guessing one value for all (rev-vdW-DF2 was 30% off, mostly too low, and misses). Without Au and Ag r²SCAN+rVV10's error is 32%, which would miss. The 31 on bare oxides and graphite were 18% off, which passes (rev-vdW-DF2 was 29% off, and misses). The 20 prefactors of desorption were 1.5 decades off, mostly too high, which only just passes, but is no better than guessing one value for all. The 16 free-energy barriers to a first reaction on metals were 26% off, mostly too low, which misses (rev-vdW-DF2 was 26% off, mostly too low, and misses). The 14 free-energy barriers to a layer's decomposition on metals were 51% off, mostly too high, which misses, and is no better than guessing one value for all (rev-vdW-DF2 was 50% off, and misses). The worst was four times too high, in a perfect layer that left its fragments no free site, and 3 more layers gave no value. The 10 chances that a precursor reacts at a collision were 4.2 decades off, too high in 8, which misses, and is no better than guessing one value for all (rev-vdW-DF2 was 4.0 decades off, too high in 8, and misses). About half of those references are our estimates from the dose that saturates a face, whereas the calculation is for its best site. The 12 chances that H₂ or CH₄ reacts at a collision with a metal were 1.6 decades off, too high in 12, which passes (rev-vdW-DF2 was 1.0 decades off, too high in 10, and passes). The 43 full layers' densities were 27% off, which misses. On metals the outcome was right for 42 of 43 molecules that react on heating, and 18 of 27 that leave whole, which misses. Another 5 of its slowest cases hadn't ended. No rate was checked for a precursor of Mo, Ru or Hf, on a native oxide, or for any precursor on a layer.", "Of 30 random early layers that were searched again, twice as hard and from another seed, 28 (nine on conductors) were compared in r²SCAN+rVV10, as the other two had since been given another form. The full layer's count changed in 10 (36%), by one molecule in seven and by two in three, so its density is rough. At the same coverage the mean energy of adding moved by 0.05 eV on average (4% of its mean size), either way. The first molecule's moved by over 0.1 eV in five, and by 0.69 eV (32%) at most.", "This is one patch of 1.2 nm² of one glass, whose sites differ from each other and from other patches'. Its top has tetrahedra that share an edge, which may be unusually reactive.", "Every molecule takes one form, that of the first on the clean face, and counts only if it lies about as close to the face as that. Later reactions, such as further bonds to the face or cross-links, are left out, as are the barriers to adding each molecule. The cell holds a whole number of molecules, so the density comes in steps of 0.86 per nm². A real layer has disorder and gaps that so small a cell can't show.", "Energies are electronic ones, extrapolated to no smearing, with no zero-point, thermal or entropy terms and no spin–orbit coupling. They hold for this slab and coverage, and the slab's size wasn't varied for this case.", "These are calculated steps on ideal slabs, and no forecast of whether or where a film grows, even where the methods agree. A rule that we built on such steps called 22 of 50 published cases of selective deposition rightly (44%), where always saying “no selectivity” gets 25.", "The Si₃N₄ slab isn't in its lowest form. The values here count from the slab as it was prepared, unless they say otherwise."], "coverages": {"about": "An energy of adding is the equation's, for each molecule that was added since the row before, and is negative where that is favourable. Heights are those of each molecule's top atom above the clean face's four highest heavy atoms. The hidden share and the widest opening (a circle's diameter) are of the molecules' van der Waals spheres, seen from straight above. The spacing is the mean distance to the nearest molecule's foot. Charges are Bader's, for each molecule's largest fragment. All but the energies are r²SCAN+rVV10's.", "in_order": [{"molecules": 0, "per_nm2": 0.0, "protons_on_the_face": {"N–H": 15}, "dipole_e_Å": 0.48, "levels_from_the_vacuum_eV": {"highest_filled": -4.53, "lowest_empty": -0.76}}, {"molecules": 1, "per_nm2": 0.9, "energy_of_adding_eV": {"r²SCAN+rVV10": -0.68, "rev-vdW-DF2": -0.58, "optB88-vdW": -0.8, "HSE06-D3(BJ)": -0.65, "ωB97M-V": -0.82}, "bonds_to_the_face": {"O–Si": {"for_each_molecule": 1.0, "mean_Å": 1.69}}, "hydrogen_bonds": {"the face's N–H to its O": {"for_each_molecule": 1.0, "mean_Å": 2.21}}, "heights_Å": [3.8], "spacing_Å": 10.7, "hidden_share": 0.35, "widest_opening_Å": 6.3, "charge_e": -0.94, "protons_on_the_face": {"N–H": 13}, "dipole_e_Å": 0.12, "levels_from_the_vacuum_eV": {"highest_filled": -5.09, "lowest_empty": -3.42}}, {"molecules": 2, "per_nm2": 1.7, "is": "the full layer", "bonds_to_the_face": {"O–Si": {"for_each_molecule": 1.0, "mean_Å": 1.7}}, "hydrogen_bonds": {"the face's N–H to its O": {"for_each_molecule": 1.5, "mean_Å": 2.23}}, "heights_Å": [3.2, 3.9], "spacing_Å": 7.2, "hidden_share": 0.69, "widest_opening_Å": 2.4, "charge_e": -0.93, "protons_on_the_face": {"N–H": 11}, "dipole_e_Å": -0.03, "levels_from_the_vacuum_eV": {"highest_filled": -5.36, "lowest_empty": -3.85}}, {"molecules": 3, "per_nm2": 2.6, "is": "one more than the full layer", "bonds_to_the_face": {"O–Si": {"for_each_molecule": 1.0, "mean_Å": 1.68}}, "hydrogen_bonds": {"the face's N–H to its O": {"for_each_molecule": 1.0, "mean_Å": 2.19}}, "heights_Å": [3.7, 4.3, 5.3], "spacing_Å": 5.2, "hidden_share": 0.83, "widest_opening_Å": 2.7, "charge_e": -0.91, "protons_on_the_face": {"N–H": 9}, "dipole_e_Å": -0.36, "levels_from_the_vacuum_eV": {"highest_filled": -5.85, "lowest_empty": -3.91}}]}, "full_layer": {"criterion": "By our own criterion the layer is full once further molecules would each gain over 0.5 eV less than the first, on average. That is the least limit that we use.", "molecules": 2, "per_nm2": 1.7, "count_by_each_method_among_the_listed_coverages": {"r²SCAN+rVV10": 2, "rev-vdW-DF2": 2, "optB88-vdW": 2, "HSE06-D3(BJ)": 2, "ωB97M-V": 2}}, "values": [{"quantity": "the energy of adding the first molecule", "eV": {"r²SCAN+rVV10": -0.68, "rev-vdW-DF2": -0.58, "optB88-vdW": -0.8, "HSE06-D3(BJ)": -0.65, "ωB97M-V": -0.82}, "agreement": "The slab's 5 methods with dispersion agree on the sign, and span 0.24 eV, or 35% of r²SCAN+rVV10's value."}, {"quantity": "the mean energy of adding a molecule, up to the full layer", "eV": {"r²SCAN+rVV10": -0.69, "rev-vdW-DF2": -0.56, "optB88-vdW": -0.84, "HSE06-D3(BJ)": -0.58, "ωB97M-V": -0.83}, "agreement": "The slab's 5 methods with dispersion agree on the sign, and span 0.28 eV, or 41% of r²SCAN+rVV10's value."}], "structure": {"about": "The full layer as r²SCAN+rVV10 relaxed it, in Å, without the hydrogens on carbon. The vacuum lies along +z.", "cell_in_the_plane": [[10.73, 0.0], [0.59, 10.85]], "molecules": ["O 3.58 2.13 15.33; C 3.38 1.13 16.00; C 2.11 0.62 16.44; C 0.94 0.95 15.84; O 0.78 1.66 14.75; C -0.40 0.55 16.46; F -0.93 1.61 17.10; F -0.27 -0.44 17.35; F -1.28 0.16 15.53; C 4.65 0.36 16.45; F 5.18 -0.27 15.38; F 5.57 1.19 16.93; F 4.41 -0.58 17.38", "O 9.68 7.11 14.93; C 9.10 6.41 15.73; C 7.68 6.14 15.77; C 6.77 6.68 14.93; O 6.95 7.45 13.89; C 5.28 6.47 15.21; F 4.68 7.66 15.38; F 5.06 5.74 16.30; F 4.68 5.86 14.18; C 9.91 5.76 16.88; F 9.84 4.42 16.81; F 11.19 6.12 16.83; F 9.42 6.13 18.07"], "atoms_of_the_face_that_they_are_bonded_to": "Si 7.94 7.47 12.50; Si 1.30 1.38 13.17"}, "run_times": ["search for a layer's packing with the learned potential PET-MAD and D3(BJ), 4 runs (119 to 161 atoms): 331 to 760 s each on 32 vCPUs (AMD EPYC).", "r²SCAN+rVV10 relaxation, with the learned potential PET-MAD choosing the steps, 3 runs (105 to 116 atoms): 27 to 63 s each on 16 vCPUs (AMD EPYC).", "r²SCAN+rVV10 single point, with a search for lower electronic states, 6 runs (105 to 138 atoms): 65 to 157 s each on 16 vCPUs (AMD EPYC, Intel Xeon).", "anneals by molecular dynamics, and relaxations with a learned potential, and not DFT, 3 runs (116 to 138 atoms): 138 to 158 s each on one shared H100.", "r²SCAN+rVV10 start of a relaxation, with the learned potential PET-MAD choosing the steps, 15 runs (116 to 138 atoms): 47 to 165 s each on 16 vCPUs (AMD EPYC, Intel Xeon).", "r²SCAN+rVV10 relaxation of a molecule in the DFT code, with the learned potential PET-MAD choosing the steps, 2 runs (4 to 15 atoms): 26 to 44 s each on 8 vCPUs (Intel Xeon).", "r²SCAN+rVV10 single point of a molecule in the DFT code, with a search for lower electronic states, 2 runs (4 to 15 atoms): 23 to 59 s each on 8 vCPUs (AMD EPYC, Intel Xeon).", "search for a layer's weakest molecule with the learned potential PET-MAD and D3(BJ) (133 atoms): 46 s on 16 vCPUs (AMD EPYC).", "rev-vdW-DF2 single point, with a search for lower electronic states, 5 runs (105 to 138 atoms): 42 to 270 s each on 16 vCPUs (AMD EPYC, Intel Xeon).", "optB88-vdW single point, with a search for lower electronic states, 5 runs (105 to 138 atoms): 50 to 117 s each on 16 vCPUs (AMD EPYC, Intel Xeon).", "HSE06-D3(BJ) single point, with a search for lower electronic states, 5 runs (105 to 138 atoms): 14 to 23 s each on one H200.", "ωB97M-V single point, with a search for lower electronic states, 5 runs (105 to 138 atoms): 23 to 50 s each on one H200.", "rev-vdW-DF2 single point of a molecule in the DFT code, with a search for lower electronic states, 2 runs (4 to 15 atoms): 27 to 40 s each on 8 vCPUs (AMD EPYC, Intel Xeon).", "optB88-vdW single point of a molecule in the DFT code, with a search for lower electronic states, 2 runs (4 to 15 atoms): 33 to 43 s each on 8 vCPUs (Intel Xeon).", "HSE06-D3(BJ) single point of a molecule in the DFT code, with a search for lower electronic states (15 atoms): 14 s on one H100.", "ωB97M-V single point of a molecule in the DFT code, with a search for lower electronic states (15 atoms): 22 s on one H100.", "HSE06-D3(BJ) single point of a molecule in the DFT code, with a search for lower electronic states (4 atoms): 31 s on 8 vCPUs (Intel Xeon).", "ωB97M-V single point of a molecule in the DFT code, with a search for lower electronic states (4 atoms): 91 s on 8 vCPUs (Intel Xeon)."]}